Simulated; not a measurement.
{"molecule": "TaCl(OMe)", "what": "The cross section and rate for the ionisation of chloro(methoxo)tantalum by electrons, with its polarisability, in the gas", "formula": "CH3ClOTa", "ligands": {"OMe": "methoxo"}, "about": "Each species is calculated as one molecule in vacuum, in its lowest form found. Molecules are chosen to fill series, and some have never been made.", "series": ["The ions of MCl(OMe), in the gas", "The ions of TaClX, in the gas", "The ions of TaClₙ(OMe), in the gas", "The ions of TaCl₂₋ₙ(OMe)ₙ, in the gas"], "method": {"structure": "The lowest form found of the neutral, a doublet, from starts that the learned potential OrbMol-v2 proposed. It was relaxed in ωB97X-D3(BJ), in PySCF.", "cross_section": "The binary-encounter-Bethe (BEB) model of Kim and Rudd (Phys. Rev. A 50, 3954), a formula with no fitted constant, on the binding and kinetic energies of Hartree–Fock orbitals from PySCF 2.15.1. Those are in def2-TZVP. The level with the largest share (90%) of the orbital that ωB97X-D3(BJ)'s ion lacks is moved to ωB97M-V's vertical ionisation energy, as is any that lies above that, and the others keep Hartree–Fock's energies, which are often too deep. The rates depend strongly on those levels, so they're rougher than the peak. It's the total over all the ions that a collision gives, but leaves out excitation followed by autoionisation. Orbitals of like energies are listed together. Atoms beyond Ne have that basis uncontracted, and SBKJC core potentials, after Huo and Kim (Chem. Phys. Lett. 319, 576). Ionisation from those cores is left out.", "on_G₀W₀'s_levels": "The same sum, on ωB97X-D3(BJ)'s orbitals in that basis, with their binding energies from PySCF's G₀W₀ (density-fitted, by analytic continuation), and with no level moved. Each estimates a band of the photoelectron spectrum, without spin–orbit coupling, though beyond about 20 eV a real band often breaks up into satellites. Levels that DFT puts deeper than 40 eV only keep DFT's energies, and are marked so. A level's make-up is Löwdin's, in the free atoms' orbitals. Each spin has levels of its own, which only roughly stand for the ion's multiplets.", "dipole_and_polarisability": "ωB97M-V without its VV10 term, in PySCF, with all electrons in x2c-TZVPPall and diffuse functions. The polarisability is the electronic part alone, from the dipole in small static fields."}, "checks_against_measurements": ["On 1 measured peak cross section of a transition metal's compound, BEB on Hartree–Fock's levels is off by 0.30 Å² (2.0%), but that is too few to judge. BEB on G₀W₀'s levels is off by 9.7%.", "The rates, and the cross sections away from the peak, aren't checked.", "On 23 measured first photoelectron bands of transition metals' compounds (mostly closed shells), G₀W₀ is off by a mean of 0.25 eV (2.6%) and at most 0.7 eV, which passes the limit of 5% that was set beforehand. Their deeper levels aren't checked.", "On 16 measured polarisabilities (of hydrides, halides, three metallocenes and OsO4), ωB97M-V is off by a mean of 0.31 Å³ (3.6%), which passes the limit of 6% that was set beforehand, as do its trends. It had no case like this one, so this counts as unchecked."], "doubts": ["Some of these results are doubtful; see the notes after them."], "vertical_ionisation_energy_eV": {"ωB97M-V": 7.57, "PBE0-D3(BJ)": 7.32, "r²SCAN-D4": 7.34, "B2GP-PLYP-D3(BJ)": 7.31, "CCSD(T)": 7.43}, "Hartree–Fock_orbitals_[binding_eV,kinetic_eV,electrons]": [[7.6, 24.6, 1, "moved to the ionisation energy"], [8.6, 24.2, 1], [9.1, 40.3, 1], [12.4, 26.8, 4], [13.1, 44.3, 4], [13.4, 28.9, 2], [17.4, 35.3, 4], [18.0, 50.5, 2], [25.4, 44.4, 2], [28.8, 16.0, 2], [36.3, 71.9, 2], [47.8, 47.9, 1], [49.2, 46.7, 2], [50.3, 45.8, 3], [88.3, 35.9, 2], [307.2, 436.0, 2], [559.8, 794.4, 2]], "BEB_cross_section_Å²": {"8 eV": 0.0637, "10 eV": 0.605, "12 eV": 1.25, "15 eV": 2.81, "20 eV": 5.51, "30 eV": 9.13, "50 eV": 11.9, "70 eV": 12.4, "100 eV": 12.0, "200 eV": 9.52, "500 eV": 5.59, "1000 eV": 3.39}, "its_peak": {"eV": 72, "Å²": 12.4}, "BEB_rate_coefficient_for_Maxwellian_electrons_m³_per_s": {"kT = 2 eV": {"value": 7.2e-16, "with_the_methods'_highest_and_lowest_ionisation_energies": [7.2e-16, 7.9e-16]}, "kT = 3 eV": {"value": 4.2e-15, "with_the_methods'_highest_and_lowest_ionisation_energies": [4.2e-15, 4.5e-15]}, "kT = 5 eV": {"value": 2.2e-14, "with_the_methods'_highest_and_lowest_ionisation_energies": [2.2e-14, 2.3e-14]}, "kT = 10 eV": {"value": 9.7e-14, "with_the_methods'_highest_and_lowest_ionisation_energies": [9.7e-14, 9.9e-14]}}, "on_G₀W₀'s_levels": {"G₀W₀_levels_[binding_eV,kinetic_eV,electrons,make-up]": [[7.2, 21.0, 1, "59% Ta 6s, 40% Ta 5d"], [7.7, 39.9, 1, "98% Ta 5d"], [7.9, 22.1, 1, "58% Ta 6s, 40% Ta 5d"], [11.7, 34.2, 4, "62% Cl 3p, 26% O 2p"], [12.3, 39.2, 4, "33% O 2p, 30% Cl 3p"], [12.7, 29.8, 2, "84% Cl 3p"], [16.3, 34.7, 4, "45% C 2p, 28% O 2p"], [16.8, 51.3, 2, "48% O 2p, 21% C 2p"], [22.9, 46.6, 2, "36% C 2s, 29% H 1s"], [24.4, 16.1, 2, "88% Cl 3s"], [31.2, 72.4, 2, "64% O 2s"], [44.9, 47.2, 2, "100% Ta 5p", "DFT's"], [45.9, 46.3, 4, "98% Ta 5p", "DFT's"], [80.0, 36.5, 2, "99% Ta 5s", "DFT's"], [281.4, 435.6, 2, "99% C 1s", "DFT's"], [524.0, 793.8, 2, "100% O 1s", "DFT's"]], "BEB_cross_section_Å²": {"8 eV": 0.203, "10 eV": 1.09, "12 eV": 1.93, "15 eV": 3.92, "20 eV": 6.98, "30 eV": 10.9, "50 eV": 13.7, "70 eV": 14.2, "100 eV": 13.6, "200 eV": 10.6, "500 eV": 6.17, "1000 eV": 3.73}, "its_peak": {"eV": 68, "Å²": 14.2}, "BEB_rate_coefficient_for_Maxwellian_electrons_m³_per_s": {"kT = 2 eV": 1.2e-15, "kT = 3 eV": 6.3e-15, "kT = 5 eV": 2.9e-14, "kT = 10 eV": 1.2e-13}, "agreement": "Its first level, at 7.16 eV, is 5% below ωB97M-V's vertical ionisation energy without its spin–orbit shift. Its peak is 14% above that on Hartree–Fock's levels, and its rate at kT = 3 eV is 48% above theirs."}, "in_ωB97M-V": {"dipole_moment_D": 3.56, "mean_polarisability_Å³": 13.1}, "atoms_in_ωB97X-D3(BJ)_Å": "Ta 0.000 0.000 0.000; Cl 1.113 1.112 1.677; C -1.548 -1.569 -2.389; O -0.881 -0.891 -1.354; H -0.981 -2.462 -2.664; H -2.545 -1.860 -2.051; H -1.635 -0.911 -3.257", "notes_on_the_results": {"doubts": ["The methods disagree on the spin of TaCl(OMe): the quartet is lower in PBE0-D3(BJ) and r²SCAN-D4, by up to 0.14 eV. The relaxed TaCl(OMe) is taken as the doublet in every method.", "In ωB97M-V, TaCl(OMe) is a mixture of spins (⟨S²⟩ is 0.96, against 0.75 for a pure doublet), and no energy is corrected for that."]}, "run_times": ["ωB97X-D3(BJ) relaxations of a neutral species, with its vibrations, and its single points in four functionals and with spin–orbit coupling, and its ions at that structure, its Hartree–Fock orbitals and its dipole in small fields, in PySCF (7 atoms): 1,694 s on 4 vCPUs (AMD EPYC).", "ωB97X-D3(BJ) single points of a neutral and its cation, with the neutral's Hartree–Fock orbitals and G0W0 levels, in PySCF (7 atoms): 64 s on 4 vCPUs (Intel Xeon)."]}